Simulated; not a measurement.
{"molecule": "Zr(vinyl)(OMe)3", "what": "How trimethoxo(vinyl)zirconium ionises, takes up an electron and breaks into ions, in the gas", "formula": "C5H12O3Zr", "ligands": {"vinyl": "vinyl", "OMe": "methoxo"}, "about": "Each species is calculated as one molecule in vacuum, in its lowest form found. Molecules are chosen to fill series, and some have never been made.", "series": ["The ions of M(vinyl)(OMe)3, in the gas", "The ions of Zr(OMe)3X, in the gas", "The ions of Zr(vinyl)X3, in the gas", "The ions of Zr(vinyl)₄₋ₙ(OMe)ₙ, in the gas", "Ions by the loss of vinyl from M(vinyl)(OMe)3, in the gas", "Ions by the loss of X from Zr(OMe)3X, in the gas", "Ions by the loss of vinyl from Zr(vinyl)X3, in the gas", "Ions by the loss of OMe from M(vinyl)(OMe)3, in the gas", "Ions by the loss of OMe from Zr(OMe)3X, in the gas", "Ions by the loss of X from Zr(vinyl)X3, in the gas"], "method": {"program": "PySCF 2.15.1, with density fitting. Our own code converges most of its orbitals, by direct minimisation, moves the atoms, and does some of its sums in a faster order.", "structures": "Relaxed in ωB97X-D3(BJ) and def2-TZVP (def2-SVP on C and H past 12 atoms), with core potentials beyond Kr, and with diffuse s and p functions for an anion. Differences of its forces gave the harmonic vibrations. Hirshfeld's charges and spins rest on spherical, spin-restricted Hartree–Fock atoms in their ground configurations, with fractional fillings.", "search": "A neutral's shapes, conformers and spins were searched with the learned potential OrbMol-v2, and then with DFT. Each ion was relaxed in its likely spins, first in def2-SVP, from the neutral's structure, from forms that the potential proposed and, with up to 8 atoms, from stretched and bent ones. It's the lowest form that any start reached, even if its bonds changed. Other isomers weren't searched for, and may lie lower. For Zr(vinyl)(OMe)2⁻, a low form with other bonds that the search had passed over was then tried in ωB97M-V. Whatever its spin, such a further form is given only if, with the shared terms, it's over 0.05 eV below the first in ωB97M-V, and below it in another functional too.", "energies": "Differences of single points on those structures, with all electrons and scalar relativity (X2C), in x2c-TZVPPall with diffuse s, p and d functions (on H, x2c-TZVPall with a diffuse s). Each electronic state is the lowest found in ωB97X-D3(BJ), and the other methods start from it. Open shells are unrestricted, and so is a singlet where that was found to lower it. The main method is ωB97M-V, whose VV10 term is added after convergence, and B2GP-PLYP is a double hybrid. Each species has the spin that is lowest in ωB97M-V, unless all three other functionals put another lower. PBE0, and r²SCAN more so, tend to spread a hole or an extra electron too widely, which makes such ions too stable. An anion counts only if it holds its electron, in ωB97M-V and at its own structure, since the energy of one that doesn't depends on the basis.", "shared_terms": "Every method's value includes the same spin–orbit shift, from two-component X2C with Boettger's screening, in a split-valence basis, with 30% exact and 70% non-collinear Slater exchange, whose spin part is scaled where a transition metal's spin would otherwise change. In tests that scaling itself lowered a state by up to 0.14 eV (2% of an ionisation energy), and which states had it isn't recorded. The shift can also miss much of a degenerate level's lowering, which matters most in small radicals of heavy metals. Adiabatic values and thresholds are for 0 K, with the same unscaled zero-point energies. Vertical ones have none. An affinity is positive where the anion lies below the neutral.", "neutrals_whose_search_was_refined_in_PBE0-D3(BJ)_in_dft": ["Zr(vinyl)(OMe)3", "Zr(OMe)3", "C2H3", "OCH3"]}, "checks_against_measurements": ["On 24 measured vertical ionisation energies of transition metals' compounds (d⁰ and d¹⁰ halides and oxides, metallocenes and two carbonyls), ωB97M-V is off by a mean of 0.22 eV (2.3%), which passes the limit of 5% that was set beforehand, as do its trends. It had no case like this one, so this counts as unchecked.", "On 23 measured adiabatic ionisation energies of transition metals' compounds (small oxides, carbonyls, Cp compounds and three monofluorides), ωB97M-V is off by a mean of 0.22 eV (2.9%), which passes the limit of 5% that was set beforehand, as do its trends. It had no case like this one, so this counts as unchecked.", "On 36 measured adiabatic electron affinities of transition metals' compounds (mostly oxides and carbonyls, with only two halides), ωB97M-V is off by a mean of 0.20 eV (9.8%), which passes the limit of 12% that was set beforehand, as do its trends. It had no case like this one, so this counts as unchecked.", "On 14 measured vertical detachment energies (two thirds of them of metal halides' closed-shell anions), ωB97M-V is off by a mean of 0.13 eV (2.7%), but that is too few to judge. It gave no value for 1 more. Its mean signed error is -2.0%, and its largest is 0.22 eV. Its differences between related molecules are 17% off, and 5 of the 5 that are clearly not zero have the right sign. The other methods' mean errors are PBE0-D3(BJ) 11.1% on 14, r²SCAN-D4 15.0% on 14, B2GP-PLYP-D3(BJ) 5.4% on 14, CCSD(T) 1.2% on 14.", "On 16 measured thresholds of dissociative ionisation (of halomethanes, three hydrides and three carbonyls), ωB97M-V is off by a mean of 0.25 eV (2.1%), which passes the limit of 3% that was set beforehand, as do its trends. It had no case like this one, so this counts as unchecked.", "Vertical affinities and the other thresholds have no check of their own."], "check_of_the_search": "120 of these molecules, of up to 25 atoms, were drawn at random and calculated again from other starts, with twice the search. Of 63 main-group ones, 59 kept their ionisation energies and adiabatic affinity within 0.05 eV (about 0.5% of an ionisation energy), and in 1 a value changed by over 0.2 eV or only one search found the ion. Of 57 with a transition metal, 54 kept their ionisation energies and adiabatic affinity within 0.05 eV (about 0.5% of an ionisation energy), and in none a value changed by over 0.2 eV or only one search found the ion.", "check_in_a_second_code": "Psi4 1.11 repeated ωB97M-V's single points for 56 small molecules drawn at random, from its own first guess and with no search for the electronic state. Of 99 adiabatic ionisation energies and affinities, 88 agree within 0.02 eV (about 0.2% of an ionisation energy, or 1% of an affinity), and 9 differ by over 0.1 eV. In 8 of those Psi4's total energies are the higher, as they would be if it stopped in a higher state. The median difference is 0.3 meV. ", "doubts": ["Some of these results are doubtful; see the notes after them."], "ionisation": {"vertical_ionisation_energy": {"eV": {"ωB97M-V": 9.07, "PBE0-D3(BJ)": 8.76, "r²SCAN-D4": 8.4, "B2GP-PLYP-D3(BJ)": 8.95}, "agreement": "They agree on its sign, and span 0.67 eV (7% of ωB97M-V's).", "of_which_eV": {"spin–orbit": 0.0}}, "adiabatic_ionisation_energy": {"eV": {"ωB97M-V": 8.02, "PBE0-D3(BJ)": 7.89, "r²SCAN-D4": 7.74, "B2GP-PLYP-D3(BJ)": 7.93}, "agreement": "They agree on its sign, and span 0.28 eV (3% of ωB97M-V's).", "of_which_eV": {"zero-point": -0.03, "spin–orbit": 0.0}}, "the_ion's_relaxation_from_the_neutral's_structure_in_ωB97M-V_eV": -1.02, "the_orbital_that_is_emptied_in_ωB97M-V": {"percent_on": {"C 2p": 56, "H 1s": 15, "Zr 4d": 10, "O 2p": 6, "C 2s": 5}, "rms_radius_Å": 1.7, "without_that_electron_it_is_a": "doublet"}}, "attachment": {"adiabatic_electron_affinity": {"eV": {"ωB97M-V": -0.31, "PBE0-D3(BJ)": -0.24, "r²SCAN-D4": -0.15, "B2GP-PLYP-D3(BJ)": -0.41}, "agreement": "They agree on its sign, and span 0.26 eV (84% of ωB97M-V's).", "of_which_eV": {"zero-point": 0.1, "spin–orbit": 0.0}}, "anion's_vertical_detachment_energy": {"eV": {"ωB97M-V": 0.69, "PBE0-D3(BJ)": 0.74, "r²SCAN-D4": 0.76, "B2GP-PLYP-D3(BJ)": 0.6}, "agreement": "They agree on its sign, and span 0.16 eV (23% of ωB97M-V's).", "of_which_eV": {"spin–orbit": 0.0}}, "the_extra_electron's_orbital_in_the_relaxed_anion_in_ωB97M-V": {"percent_on": {"Zr 4d": 63, "Zr 5s": 21, "C 2p": 6, "O 2p": 4}, "rms_radius_Å": 2.1, "without_that_electron_it_is_a": "singlet"}, "notes": ["At the neutral's structure, Zr(vinyl)(OMe)3⁻ isn't bound in these calculations, so no vertical affinity is given.", "In ωB97M-V the anion lies above the neutral and a free electron, so it's at best metastable."]}, "breaking": {"a_threshold_is": "The least energy that an electron has to bring, for two parts at rest in their lowest forms. An ion can appear later than that, since no barrier or rate of breaking is calculated, and attachment happens only at the molecule's resonances, which aren't calculated either. A negative threshold means that the step gives out energy. To break a bond into neutrals or an ion pair, an electron usually has to excite the molecule first, which can take several eV more than the energy given. Only the breaks that are listed were calculated, and another, such as one within a ligand or the loss of H2 or HX, may need less.", "breaks": [{"parts": [{"species": "Zr(OMe)3", "name": "trimethoxozirconium", "spins": {"Zr(OMe)3": "doublet", "Zr(OMe)3⁺": "singlet", "Zr(OMe)3⁻": "singlet"}, "in_ωB97M-V_eV": {"adiabatic ionisation energy": 5.87, "adiabatic electron affinity": 0.25}}, {"species": "C2H3", "name": "vinyl radical", "spins": {"C2H3": "doublet", "C2H3⁺": "singlet", "C2H3⁻": "singlet"}, "in_ωB97M-V_eV": {"adiabatic ionisation energy": 8.45, "adiabatic electron affinity": 0.7}}], "thresholds": [{"bond dissociation energy at 0 K": "Zr(vinyl)(OMe)3 → Zr(OMe)3 + C2H3", "eV": {"ωB97M-V": 3.44, "PBE0-D3(BJ)": 3.32, "r²SCAN-D4": 3.18, "B2GP-PLYP-D3(BJ)": 3.47}, "agreement": "They agree on its sign, and span 0.29 eV (8% of ωB97M-V's).", "of_which_eV": {"zero-point": -0.12, "spin–orbit": 0.0}}, {"dissociative ionisation": "e⁻ + Zr(vinyl)(OMe)3 → Zr(OMe)3⁺ + C2H3 + 2 e⁻", "eV": {"ωB97M-V": 9.32, "PBE0-D3(BJ)": 9.19, "r²SCAN-D4": 9.04, "B2GP-PLYP-D3(BJ)": 9.29}, "agreement": "They agree on its sign, and span 0.28 eV (3% of ωB97M-V's).", "of_which_eV": {"zero-point": -0.08, "spin–orbit": 0.0}, "dissociation_energy_of_Zr(vinyl)(OMe)3⁺_into_these_in_ωB97M-V_eV": 1.3}, {"dissociative ionisation": "e⁻ + Zr(vinyl)(OMe)3 → Zr(OMe)3 + C2H3⁺ + 2 e⁻", "eV": {"ωB97M-V": 11.89, "PBE0-D3(BJ)": 12.02, "r²SCAN-D4": 11.93, "B2GP-PLYP-D3(BJ)": 12.04}, "agreement": "They agree on its sign, and span 0.15 eV (1% of ωB97M-V's).", "of_which_eV": {"zero-point": -0.17, "spin–orbit": 0.0}, "dissociation_energy_of_Zr(vinyl)(OMe)3⁺_into_these_in_ωB97M-V_eV": 3.88}, {"dissociative attachment": "e⁻ + Zr(vinyl)(OMe)3 → Zr(OMe)3⁻ + C2H3", "eV": {"ωB97M-V": 3.19, "PBE0-D3(BJ)": 3.11, "r²SCAN-D4": 3.01, "B2GP-PLYP-D3(BJ)": 3.17}, "agreement": "They agree on its sign, and span 0.18 eV (6% of ωB97M-V's).", "of_which_eV": {"zero-point": -0.19, "spin–orbit": 0.0}, "dissociation_energy_of_Zr(vinyl)(OMe)3⁻_into_these_in_ωB97M-V_eV": 2.88}, {"dissociative attachment": "e⁻ + Zr(vinyl)(OMe)3 → Zr(OMe)3 + C2H3⁻", "eV": {"ωB97M-V": 2.74, "PBE0-D3(BJ)": 2.8, "r²SCAN-D4": 2.72, "B2GP-PLYP-D3(BJ)": 2.87}, "agreement": "They agree on its sign, and span 0.15 eV (5% of ωB97M-V's).", "of_which_eV": {"zero-point": -0.15, "spin–orbit": 0.0}, "dissociation_energy_of_Zr(vinyl)(OMe)3⁻_into_these_in_ωB97M-V_eV": 2.43}, {"ion pair": "e⁻ + Zr(vinyl)(OMe)3 → Zr(OMe)3⁺ + C2H3⁻ + e⁻", "eV": {"ωB97M-V": 8.62, "PBE0-D3(BJ)": 8.67, "r²SCAN-D4": 8.58, "B2GP-PLYP-D3(BJ)": 8.69}, "agreement": "They agree on its sign, and span 0.11 eV (1% of ωB97M-V's).", "of_which_eV": {"zero-point": -0.1, "spin–orbit": 0.0}}]}, {"parts": [{"species": "Zr(vinyl)(OMe)2", "name": "dimethoxo(vinyl)zirconium", "spins": {"Zr(vinyl)(OMe)2": "doublet", "Zr(vinyl)(OMe)2⁺": "singlet", "Zr(vinyl)(OMe)2⁻": "singlet"}, "in_ωB97M-V_eV": {"adiabatic ionisation energy": 5.73, "adiabatic electron affinity, to Zr(vinyl)(OMe)2⁻ (rearranged)": 0.17}, "notes": ["Zr(vinyl)(OMe)2 has 1 further Zr–C contact at a bonding distance (2.56 Å) and 1 further Zr–H contact at a bonding distance (2.29 Å).", "Zr(vinyl)(OMe)2⁻ has 1 stretched or broken Zr–H bond (3.15 Å).", "In ωB97M-V a singlet form of Zr(vinyl)(OMe)2⁻ with the neutral's bonds lies 0.01 eV lower at 0 K, and gives an affinity of 0.18 eV."]}, {"species": "OCH3", "name": "methoxy radical", "spins": {"OCH3": "doublet", "OCH3⁺": "singlet", "OCH3⁻": "singlet"}, "in_ωB97M-V_eV": {"adiabatic ionisation energy, to OCH3⁺ (rearranged)": 7.17, "adiabatic electron affinity": 1.46}, "notes": ["OCH3⁺ has 1 stretched or broken C–H bond (1.89 Å) and 1 new O–H contact at a bonding distance (0.98 Å).", "In the search's def2-SVP, the lowest form with the neutral's bonds is a triplet 3.5 eV higher, which may not be a minimum."]}], "thresholds": [{"bond dissociation energy at 0 K": "Zr(vinyl)(OMe)3 → Zr(vinyl)(OMe)2 + OCH3", "eV": {"ωB97M-V": 4.89, "PBE0-D3(BJ)": 4.73, "r²SCAN-D4": 4.67, "B2GP-PLYP-D3(BJ)": 5.03}, "agreement": "They agree on its sign, and span 0.36 eV (7% of ωB97M-V's).", "of_which_eV": {"zero-point": -0.14, "spin–orbit": 0.0}}, {"dissociative ionisation": "e⁻ + Zr(vinyl)(OMe)3 → Zr(vinyl)(OMe)2⁺ + OCH3 + 2 e⁻", "eV": {"ωB97M-V": 10.62, "PBE0-D3(BJ)": 10.46, "r²SCAN-D4": 10.41, "B2GP-PLYP-D3(BJ)": 10.7}, "agreement": "They agree on its sign, and span 0.29 eV (3% of ωB97M-V's).", "of_which_eV": {"zero-point": -0.11, "spin–orbit": 0.0}, "dissociation_energy_of_Zr(vinyl)(OMe)3⁺_into_these_in_ωB97M-V_eV": 2.6}, {"dissociative ionisation": "e⁻ + Zr(vinyl)(OMe)3 → Zr(vinyl)(OMe)2 + OCH3⁺ (rearranged) + 2 e⁻", "eV": {"ωB97M-V": 12.06, "PBE0-D3(BJ)": 12.09, "r²SCAN-D4": 12.11, "B2GP-PLYP-D3(BJ)": 12.21}, "agreement": "They agree on its sign, and span 0.15 eV (1% of ωB97M-V's).", "of_which_eV": {"zero-point": -0.03, "spin–orbit": 0.0}, "dissociation_energy_of_Zr(vinyl)(OMe)3⁺_into_these_in_ωB97M-V_eV": 4.05}, {"dissociative attachment": "e⁻ + Zr(vinyl)(OMe)3 → Zr(vinyl)(OMe)2⁻ (rearranged) + OCH3", "eV": {"ωB97M-V": 4.72, "PBE0-D3(BJ)": 4.62, "r²SCAN-D4": 4.62, "B2GP-PLYP-D3(BJ)": 4.79}, "agreement": "They agree on its sign, and span 0.17 eV (4% of ωB97M-V's).", "of_which_eV": {"zero-point": -0.2, "spin–orbit": 0.0}, "dissociation_energy_of_Zr(vinyl)(OMe)3⁻_into_these_in_ωB97M-V_eV": 4.41}, {"dissociative attachment": "e⁻ + Zr(vinyl)(OMe)3 → Zr(vinyl)(OMe)2 + OCH3⁻", "eV": {"ωB97M-V": 3.43, "PBE0-D3(BJ)": 3.35, "r²SCAN-D4": 3.28, "B2GP-PLYP-D3(BJ)": 3.53}, "agreement": "They agree on its sign, and span 0.25 eV (7% of ωB97M-V's).", "of_which_eV": {"zero-point": -0.17, "spin–orbit": 0.0}, "dissociation_energy_of_Zr(vinyl)(OMe)3⁻_into_these_in_ωB97M-V_eV": 3.12}, {"ion pair": "e⁻ + Zr(vinyl)(OMe)3 → Zr(vinyl)(OMe)2⁺ + OCH3⁻ + e⁻", "eV": {"ωB97M-V": 9.16, "PBE0-D3(BJ)": 9.09, "r²SCAN-D4": 9.02, "B2GP-PLYP-D3(BJ)": 9.2}, "agreement": "They agree on its sign, and span 0.18 eV (2% of ωB97M-V's).", "of_which_eV": {"zero-point": -0.13, "spin–orbit": 0.0}}]}], "notes": ["In ωB97M-V the lowest dissociative ionisation here is e⁻ + Zr(vinyl)(OMe)3 → Zr(OMe)3⁺ + C2H3 + 2 e⁻, at 9.32 eV. It's the lowest in the other methods too.", "In ωB97M-V the lowest dissociative attachment here is e⁻ + Zr(vinyl)(OMe)3 → Zr(OMe)3 + C2H3⁻, at 2.74 eV. It's the lowest in the other methods too."]}, "structures": [{"species": "Zr(vinyl)(OMe)3", "spin": "singlet", "in_ωB97X-D3(BJ)": {"parts": [{"part": "Zr", "count": 1, "Hirshfeld_charge_e": 0.82}, {"part": "vinyl", "count": 1, "distances_Å": {"Zr–C": 2.238}, "Hirshfeld_charge_e": -0.22}, {"part": "OMe", "count": 3, "distances_Å": {"Zr–O": 1.926}, "Hirshfeld_charge_e": -0.2}], "angles_degrees": {"C–Zr–O": [105, 107], "O–Zr–O": [112, 113]}, "zero_point_energy_eV": 4.514, "atoms_Å": "Zr 0.000 0.000 0.000; C -2.242 -1.228 1.794; C -1.217 -0.358 1.843; H -2.883 -1.455 2.659; H -2.501 -1.769 0.872; H -1.050 0.126 2.819; C -1.252 -1.888 -2.424; O -0.788 -1.125 -1.350; H -1.573 -1.238 -3.257; H -0.464 -2.566 -2.795; H -2.116 -2.501 -2.113; C 3.152 -0.840 0.598; O 1.811 -0.494 0.420; H 3.804 0.045 0.483; H 3.464 -1.598 -0.142; H 3.312 -1.257 1.607; C -0.188 3.209 -0.820; O -0.143 1.874 -0.412; H 0.821 3.657 -0.805; H -0.590 3.293 -1.845; H -0.836 3.795 -0.146"}}, {"species": "Zr(vinyl)(OMe)3⁺", "spin": "doublet", "⟨S²⟩_in_ωB97M-V": 0.76, "starts_relaxed": {"by the learned potential": 40, "by DFT": 3}, "in_ωB97X-D3(BJ)": {"parts": [{"part": "Zr", "count": 1, "Hirshfeld_charge_e": 0.91, "Hirshfeld_spin": 0.07}, {"part": "vinyl", "count": 1, "distances_Å": {"Zr–C": 2.499}, "Hirshfeld_charge_e": 0.41, "Hirshfeld_spin": 0.9}, {"part": "OMe", "count": 3, "distances_Å": {"Zr–O": 1.887}, "Hirshfeld_charge_e": -0.1, "Hirshfeld_spin": 0.0}], "angles_degrees": {"C–Zr–O": [102, 103, 108], "O–Zr–O": [113, 114, 115]}, "zero_point_energy_eV": 4.483, "atoms_Å": "Zr 0.000 0.000 0.000; C 0.596 0.333 2.827; C -0.604 -0.052 2.425; H 1.220 -0.319 3.462; H 1.043 1.297 2.533; H -1.348 -0.809 2.699; C -1.945 -2.218 -1.465; O -1.157 -1.306 -0.719; H -2.609 -2.768 -0.781; H -2.555 -1.670 -2.199; H -1.292 -2.933 -1.989; C 3.178 -0.707 -0.521; O 1.839 -0.407 -0.166; H 3.634 0.159 -1.024; H 3.199 -1.577 -1.194; H 3.752 -0.942 0.389; C -0.689 3.039 -1.067; O -0.400 1.778 -0.487; H -1.449 2.923 -1.853; H -1.074 3.716 -0.289; H 0.227 3.468 -1.501"}}, {"species": "Zr(vinyl)(OMe)3⁻", "spin": "doublet", "⟨S²⟩_in_ωB97M-V": 0.75, "starts_relaxed": {"by the learned potential": 40, "by DFT": 3}, "in_ωB97X-D3(BJ)": {"parts": [{"part": "Zr", "count": 1, "Hirshfeld_charge_e": 0.53, "Hirshfeld_spin": 0.79}, {"part": "vinyl", "count": 1, "distances_Å": {"Zr–C": 2.301}, "Hirshfeld_charge_e": -0.44, "Hirshfeld_spin": 0.09}, {"part": "OMe", "count": 2, "distances_Å": {"Zr–O": 2.018}, "Hirshfeld_charge_e": -0.37, "Hirshfeld_spin": 0.04}, {"part": "OMe", "count": 1, "distances_Å": {"Zr–O": 2.003}, "Hirshfeld_charge_e": -0.35, "Hirshfeld_spin": 0.04}], "angles_degrees": {"C–Zr–O": [89, 92, 134], "O–Zr–O": [101, 103, 146]}, "zero_point_energy_eV": 4.416, "atoms_Å": "Zr 0.000 0.000 0.000; C -2.591 0.944 1.816; C -1.902 -0.095 1.292; H -2.248 1.981 1.688; H -3.516 0.831 2.410; H -2.363 -1.080 1.508; C -1.667 -2.385 -1.448; O -0.599 -1.696 -0.914; H -1.918 -2.040 -2.476; H -1.455 -3.475 -1.519; H -2.588 -2.271 -0.837; C 2.883 -1.023 1.150; O 1.935 -0.419 0.348; H 2.600 -1.004 2.225; H 3.869 -0.516 1.066; H 3.041 -2.089 0.876; C -0.461 3.247 -0.440; O -0.025 2.003 -0.043; H 0.135 4.058 0.032; H -0.383 3.386 -1.541; H -1.524 3.425 -0.167"}}], "notes_on_the_results": {"doubts": ["The methods disagree on the spin of Zr(vinyl)(OMe)2⁻: the triplet is lower in r²SCAN-D4, by up to 0.05 eV. The relaxed Zr(vinyl)(OMe)2⁻ is taken as the singlet in every method.", "The methods disagree on the form of Zr(vinyl)(OMe)2⁻: another is lower in r²SCAN-D4, by up to 0.10 eV."]}, "run_times": ["ωB97X-D3(BJ) relaxations of a neutral species, with its vibrations, and its single points in four functionals and with spin–orbit coupling, and its ions at that structure, its Hartree–Fock orbitals and its dipole in small fields, in PySCF, 3 runs (16 to 21 atoms): 734 to 1,742 s each on 8 vCPUs (AMD EPYC).", "search over the ions' shapes, conformers and spins, with the learned potential OrbMol-v2, 5 runs (5 to 21 atoms): 34 to 132 s each on 4 vCPUs (AMD EPYC).", "ωB97X-D3(BJ) relaxations of a cation, with its vibrations, and its single points in four functionals and with spin–orbit coupling, in PySCF, 3 runs (16 to 21 atoms): 540 to 1,212 s each on 8 vCPUs (AMD EPYC).", "ωB97X-D3(BJ) relaxations of an anion, with its vibrations, and its single points in four functionals and with spin–orbit coupling, in PySCF, 4 runs (16 to 21 atoms): 404 to 2,830 s each on 8 vCPUs (AMD EPYC, Intel Xeon).", "ωB97X-D3(BJ) relaxations of a neutral species, with its vibrations, and its single points in four functionals and with spin–orbit coupling, and its ions at that structure, its Hartree–Fock orbitals and its dipole in small fields, in PySCF, 2 runs (5 atoms): 64 to 86 s each on 4 vCPUs (AMD EPYC).", "ωB97X-D3(BJ) relaxations of a cation, with its vibrations, and its single points in four functionals and with spin–orbit coupling, in PySCF, 2 runs (5 atoms): 48 to 71 s each on 4 vCPUs (AMD EPYC).", "ωB97X-D3(BJ) relaxations of an anion, with its vibrations, and its single points in four functionals and with spin–orbit coupling, in PySCF, 2 runs (5 atoms): 56 to 70 s each on 4 vCPUs (AMD EPYC).", "search over shapes, conformers and spins, with the learned potential OrbMol-v2 (16 atoms): 44 s on 4 vCPUs (AMD EPYC)."]}